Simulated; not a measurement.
{"formula": "RbAg2CeCl8", "space_group": "P-1", "property": "magnetic ground state among collinear orders", "method": {"name": "r²SCAN+rVV10", "program": "dft", "known_error": "On insulators without a U in our tests, it told rightly whether a magnet has a net moment or is an antiferromagnet in 124 of 135, missed measured ordered moments by 0.4 μB on average, and gave an order to 9 of 22 that really have none. Its competing phases and elements may have used any of our builds. Put on one zero, their energies agreed within 0.13 meV per atom in nine of ten, but about one magnetic run in fifty ended in another state."}, "notes": ["The moments are spins alone, and a site's is that within a sphere whose radius is about 0.4 of its atom's shortest bond.", "A label such as Cl1 counts that element's sites, in the structure's order."], "caution": "Some of these results are doubtful; see the notes after them.", "values": {"magnetic_order": "antiferromagnetic", "kind_of_order_is_decided_in_this_method": true, "net_moment_μB_per_formula_unit": 0.0, "site_moments_μB": {"Ag": [0.14, -0.14], "Cl1": [0.05, -0.05]}, "list_of_orders": [{"order": "spins opposed in all of the Ag–Ag pairs at 3.70 Å, none at 5.84 Å and all at 6.28 Å", "energy_meV_per_magnetic_atom": -2.0}, {"order": "the ground state's order (spins opposed in all of the Ag–Ag pairs at 3.70 Å, all at 5.84 Å and none at 6.28 Å)", "energy_meV_per_magnetic_atom": -2.0}, {"order": "spins opposed in all of the Ag–Ag pairs at 3.70 Å, all at 5.84 Å and all at 6.28 Å", "energy_meV_per_magnetic_atom": -1.9}, {"order": "spins opposed in all of the Ag–Ag pairs at 3.70 Å, none at 5.84 Å and none at 6.28 Å", "energy_meV_per_magnetic_atom": -1.7}, {"order": "parallel spins", "energy_meV_per_magnetic_atom": 0}]}, "structure": {"cell": {"a": 6.327, "b": 6.309, "c": 9.009, "alpha": 99.53, "beta": 108.99, "gamma": 90.49}, "sites": [["Rb", "1a", 0, 0, 0], ["Ag", "2i", 0.4753, 0.383, 0.7975], ["Ce", "1b", 0, 0, 0.5], ["Cl", "2i", 0.2127, 0.4909, 0.9549], ["Cl", "2i", 0.2303, 0.3593, 0.5134], ["Cl", "2i", 0.2309, 0.8121, 0.3286], ["Cl", "2i", 0.314, 0.9335, 0.764]], "relaxed_in": "r²SCAN+rVV10", "starting_structure": "a calculated one from the Alexandria database"}, "ground_state": {"method": "r²SCAN+rVV10", "program": "dft", "energy_above_hull_meV_per_atom": 80}, "notes_on_the_results": {"notes": ["By their coarse meshes of k-points, the list's energies can be several meV off.", "Spins are opposed in all of the Ag–Ag pairs at 3.61 Å. The spins form alternating (102) layers, 3.0 Å apart.", "This is the lowest state found from 17 collinear starts. The list's distances and energies, per Ag, are from rougher runs with fewer k-points, on the structure relaxed from parallel spins. With the two compared states relaxed and with the full k-points, this state lies 6.1 meV per Ag below parallel spins. The list leaves out further states, from 0.0 up.", "In r²SCAN+rVV10, a gap as narrow as this crystal's is often half the real one, or less."]}}